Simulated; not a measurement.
{"series": "On fluorinated monoclinic HfO₂(-111), with 18.3 F per nm², BL₃ hands one L to one Hf atom, and leaves with one of the surface's halogen atoms", "what_changes": "the ligand L", "about": "These values are gathered from the members' own records, and the series may have further members that aren't given here. A pair of members is compared in the methods that have both. The methods disagree on it if two put it in opposite orders, each by more than any stated margin, and it's otherwise too close to tell if one is within that margin. Signs are counted likewise. A percentage is null where the mean size is within the margin. Agreement between methods doesn't show that they're right.", "quantities": [{"quantity": "the barrier from the lowest earlier minimum on the surface to the saddle, in eV", "methods_and_checks": ["A model of a step in thermal atomic layer etching. Materials and reagents are varied systematically, so this pair needn't be a known or workable etch. A star marks what is bound to the surface. Each gas is the one written molecule, though some would condense or form dimers, as those of Al and Ga do strongly. Plane-wave PAW DFT on slabs in the DFT code, with no zero-point terms. A learned potential proposed the structures, r²SCAN+rVV10 converged them, and any other method is a single point on those. This sort missed our check against the temperatures at which chlorosilanes begin to exchange Cl for F on fluoride powders, which tests only an order. Over 14 cases, the path's highest point over the free reagent in r²SCAN+rVV10 put 16 of 22 like pairs (73%) in the measured order, where the mark was 75% and chance gives 50%. No other reagent or sort of surface was tested. Si(CH₃)₄, which doesn't react, lay above SiCl₄ on 5 of the 5 fluorides that have both values, where the mark was 5 of 6. No single step's measured barrier was found. RPBE has no dispersion term, so can put a state that dispersion binds, as it does a large adsorbed molecule, far too high. The methods' agreement is therefore also counted without it. A search with twice the effort and another seed led DFT to a highest saddle or a product over 0.1 eV lower in 8 of 28 repeated cases (by up to 1.19 eV), and to another sort of outcome in 3. On bare oxides alone, it found a lower one in 4 of 7. "], "members": [{"member": "Br", "note": "No reliable value was found."}, {"member": "CH₃", "note": "F* + B(CH₃)₃ → CH₃* + BF(CH₃)₂. B goes to a terminal F of the same Hf atom. It's on the prepared surface, which can rebuild to a lower form. Its own record lists a doubt.", "r²SCAN+rVV10": 1.29, "HSE06-D3(BJ)": 1.32, "rev-vdW-DF2": 1.32, "RPBE": 1.69, "ωB97M-V": 1.3}, {"member": "Cl", "note": "No reliable value was found."}, {"member": "OCH₃", "note": "F* + B(OCH₃)₃ → OCH₃* + BF(OCH₃)₂. B goes to a terminal F of the same Hf atom. No path was converged up to one of its minima, so a higher saddle may lie there. It's on the prepared surface, which can rebuild to a lower form. Its own record lists a doubt. It counts from the gas bound at another site.", "r²SCAN+rVV10": 0.97, "HSE06-D3(BJ)": 0.93, "rev-vdW-DF2": 0.84, "RPBE": 0.6, "ωB97M-V": 1.0}], "agreement": {"margin": 0.03, "all methods but RPBE": {"on_each_member's_sign": {"agree": 2, "disagree": 0}, "on_each_pair's_order": {"agree": 1, "disagree": 0}}, "all methods": {"on_each_member's_sign": {"agree": 2, "disagree": 0}, "on_each_pair's_order": {"agree": 1, "disagree": 0}}, "HSE06-D3(BJ) against r²SCAN+rVV10": {"on_each_member's_sign": {"agree": 2, "disagree": 0}, "on_each_pair's_order": {"agree": 1, "disagree": 0}, "mean_difference": -0.005, "mean_absolute_difference_as_percent_of_the_mean_size": 3.1, "mean_absolute_difference_in_changes_between_members_as_percent_of_their_mean_size": 21.9}, "rev-vdW-DF2 against r²SCAN+rVV10": {"on_each_member's_sign": {"agree": 2, "disagree": 0}, "on_each_pair's_order": {"agree": 1, "disagree": 0}, "mean_difference": -0.05, "mean_absolute_difference_as_percent_of_the_mean_size": 7.1, "mean_absolute_difference_in_changes_between_members_as_percent_of_their_mean_size": 50.0}, "ωB97M-V against r²SCAN+rVV10": {"on_each_member's_sign": {"agree": 2, "disagree": 0}, "on_each_pair's_order": {"agree": 1, "disagree": 0}, "mean_difference": 0.02, "mean_absolute_difference_as_percent_of_the_mean_size": 1.8, "mean_absolute_difference_in_changes_between_members_as_percent_of_their_mean_size": 6.3}, "RPBE against r²SCAN+rVV10": {"on_each_member's_sign": {"agree": 2, "disagree": 0}, "on_each_pair's_order": {"agree": 1, "disagree": 0}, "mean_difference": 0.015, "mean_absolute_difference_as_percent_of_the_mean_size": 34.1, "mean_absolute_difference_in_changes_between_members_as_percent_of_their_mean_size": 240.6}}}, {"quantity": "the saddle's energy from the gas, in eV", "methods_and_checks": ["A model of a step in thermal atomic layer etching. Materials and reagents are varied systematically, so this pair needn't be a known or workable etch. A star marks what is bound to the surface. Each gas is the one written molecule, though some would condense or form dimers, as those of Al and Ga do strongly. Plane-wave PAW DFT on slabs in the DFT code, with no zero-point terms. A learned potential proposed the structures, r²SCAN+rVV10 converged them, and any other method is a single point on those. This sort missed our check against the temperatures at which chlorosilanes begin to exchange Cl for F on fluoride powders, which tests only an order. Over 14 cases, the path's highest point over the free reagent in r²SCAN+rVV10 put 16 of 22 like pairs (73%) in the measured order, where the mark was 75% and chance gives 50%. No other reagent or sort of surface was tested. Si(CH₃)₄, which doesn't react, lay above SiCl₄ on 5 of the 5 fluorides that have both values, where the mark was 5 of 6. No single step's measured barrier was found. RPBE has no dispersion term, so can put a state that dispersion binds, as it does a large adsorbed molecule, far too high. The methods' agreement is therefore also counted without it. A search with twice the effort and another seed led DFT to a highest saddle or a product over 0.1 eV lower in 8 of 28 repeated cases (by up to 1.19 eV), and to another sort of outcome in 3. On bare oxides alone, it found a lower one in 4 of 7. "], "members": [{"member": "Br", "note": "No reliable value was found."}, {"member": "CH₃", "note": "F* + B(CH₃)₃ → CH₃* + BF(CH₃)₂. B goes to a terminal F of the same Hf atom. It's on the prepared surface, which can rebuild to a lower form. Its own record lists a doubt.", "r²SCAN+rVV10": 0.89, "HSE06-D3(BJ)": 0.87, "rev-vdW-DF2": 1.01, "RPBE": 1.98, "ωB97M-V": 0.87}, {"member": "Cl", "note": "No reliable value was found."}, {"member": "OCH₃", "note": "F* + B(OCH₃)₃ → OCH₃* + BF(OCH₃)₂. B goes to a terminal F of the same Hf atom. No path was converged up to one of its minima, so a higher saddle may lie there. It's on the prepared surface, which can rebuild to a lower form. Its own record lists a doubt.", "r²SCAN+rVV10": -0.01, "HSE06-D3(BJ)": 0.02, "rev-vdW-DF2": 0.2, "RPBE": 1.44, "ωB97M-V": -0.03}], "agreement": {"margin": 0.03, "all methods but RPBE": {"on_each_member's_sign": {"agree": 1, "disagree": 0, "too_close_to_tell": 1}, "on_each_pair's_order": {"agree": 1, "disagree": 0}}, "all methods": {"on_each_member's_sign": {"agree": 1, "disagree": 0, "too_close_to_tell": 1}, "on_each_pair's_order": {"agree": 1, "disagree": 0}}, "HSE06-D3(BJ) against r²SCAN+rVV10": {"on_each_member's_sign": {"agree": 1, "disagree": 0, "too_close_to_tell": 1}, "on_each_pair's_order": {"agree": 1, "disagree": 0}, "mean_difference": 0.005, "mean_absolute_difference_as_percent_of_the_mean_size": 5.6, "mean_absolute_difference_in_changes_between_members_as_percent_of_their_mean_size": 5.6}, "rev-vdW-DF2 against r²SCAN+rVV10": {"on_each_member's_sign": {"agree": 1, "disagree": 0, "too_close_to_tell": 1}, "on_each_pair's_order": {"agree": 1, "disagree": 0}, "mean_difference": 0.165, "mean_absolute_difference_as_percent_of_the_mean_size": 36.7, "mean_absolute_difference_in_changes_between_members_as_percent_of_their_mean_size": 10.0}, "ωB97M-V against r²SCAN+rVV10": {"on_each_member's_sign": {"agree": 1, "disagree": 0, "too_close_to_tell": 1}, "on_each_pair's_order": {"agree": 1, "disagree": 0}, "mean_difference": -0.02, "mean_absolute_difference_as_percent_of_the_mean_size": 4.4, "mean_absolute_difference_in_changes_between_members_as_percent_of_their_mean_size": 0.0}, "RPBE against r²SCAN+rVV10": {"on_each_member's_sign": {"agree": 1, "disagree": 0, "too_close_to_tell": 1}, "on_each_pair's_order": {"agree": 1, "disagree": 0}, "mean_difference": 1.27, "mean_absolute_difference_as_percent_of_the_mean_size": 282.2, "mean_absolute_difference_in_changes_between_members_as_percent_of_their_mean_size": 40.0}}}, {"quantity": "the adsorption energy, in eV", "methods_and_checks": ["A model of a step in thermal atomic layer etching. Materials and reagents are varied systematically, so this pair needn't be a known or workable etch. A star marks what is bound to the surface. Each gas is the one written molecule, though some would condense or form dimers, as those of Al and Ga do strongly. Plane-wave PAW DFT on slabs in the DFT code, with no zero-point terms. A learned potential proposed the structures, r²SCAN+rVV10 converged them, and any other method is a single point on those. This sort missed our check against the temperatures at which chlorosilanes begin to exchange Cl for F on fluoride powders, which tests only an order. Over 14 cases, the path's highest point over the free reagent in r²SCAN+rVV10 put 16 of 22 like pairs (73%) in the measured order, where the mark was 75% and chance gives 50%. No other reagent or sort of surface was tested. Si(CH₃)₄, which doesn't react, lay above SiCl₄ on 5 of the 5 fluorides that have both values, where the mark was 5 of 6. No single step's measured barrier was found. RPBE has no dispersion term, so can put a state that dispersion binds, as it does a large adsorbed molecule, far too high. The methods' agreement is therefore also counted without it. A search with twice the effort and another seed led DFT to a highest saddle or a product over 0.1 eV lower in 8 of 28 repeated cases (by up to 1.19 eV), and to another sort of outcome in 3. On bare oxides alone, it found a lower one in 4 of 7. "], "members": [{"member": "Br", "note": "F* + BBr₃ → Br* + BFBr₂. It's on the prepared surface, which can rebuild to a lower form. Its own record lists a doubt.", "r²SCAN+rVV10": -0.46, "HSE06-D3(BJ)": -0.59, "rev-vdW-DF2": -0.34, "RPBE": 0.31, "ωB97M-V": -0.49}, {"member": "CH₃", "note": "F* + B(CH₃)₃ → CH₃* + BF(CH₃)₂. It's on the prepared surface, which can rebuild to a lower form. Its own record lists a doubt.", "r²SCAN+rVV10": -0.4, "HSE06-D3(BJ)": -0.45, "rev-vdW-DF2": -0.31, "RPBE": 0.29, "ωB97M-V": -0.43}, {"member": "Cl", "note": "F* + BCl₃ → Cl* + BFCl₂. It's on the prepared surface, which can rebuild to a lower form. Its own record lists a doubt.", "r²SCAN+rVV10": -0.44, "HSE06-D3(BJ)": -0.51, "rev-vdW-DF2": -0.33, "RPBE": 0.33, "ωB97M-V": -0.48}, {"member": "OCH₃", "note": "F* + B(OCH₃)₃ → OCH₃* + BF(OCH₃)₂. It's on the prepared surface, which can rebuild to a lower form. Its own record lists a doubt.", "r²SCAN+rVV10": -0.98, "HSE06-D3(BJ)": -0.9, "rev-vdW-DF2": -0.64, "RPBE": 0.84, "ωB97M-V": -1.03}], "agreement": {"margin": 0.03, "all methods but RPBE": {"on_each_member's_sign": {"agree": 4, "disagree": 0}, "on_each_pair's_order": {"agree": 3, "disagree": 0, "too_close_to_tell": 3}}, "all methods": {"on_each_member's_sign": {"agree": 0, "disagree": 4}, "on_each_pair's_order": {"agree": 0, "disagree": 4, "too_close_to_tell": 2}}, "HSE06-D3(BJ) against r²SCAN+rVV10": {"on_each_member's_sign": {"agree": 4, "disagree": 0}, "on_each_pair's_order": {"agree": 5, "disagree": 0, "too_close_to_tell": 1}, "mean_difference": -0.0425, "mean_absolute_difference_as_percent_of_the_mean_size": 14.5, "mean_absolute_difference_in_changes_between_members_as_percent_of_their_mean_size": 36.9}, "rev-vdW-DF2 against r²SCAN+rVV10": {"on_each_member's_sign": {"agree": 4, "disagree": 0}, "on_each_pair's_order": {"agree": 3, "disagree": 0, "too_close_to_tell": 3}, "mean_difference": 0.165, "mean_absolute_difference_as_percent_of_the_mean_size": 28.9, "mean_absolute_difference_in_changes_between_members_as_percent_of_their_mean_size": 43.2}, "ωB97M-V against r²SCAN+rVV10": {"on_each_member's_sign": {"agree": 4, "disagree": 0}, "on_each_pair's_order": {"agree": 5, "disagree": 0, "too_close_to_tell": 1}, "mean_difference": -0.0375, "mean_absolute_difference_as_percent_of_the_mean_size": 6.6, "mean_absolute_difference_in_changes_between_members_as_percent_of_their_mean_size": 4.0}, "RPBE against r²SCAN+rVV10": {"on_each_member's_sign": {"agree": 0, "disagree": 4}, "on_each_pair's_order": {"agree": 0, "disagree": 4, "too_close_to_tell": 2}, "mean_difference": 1.01, "mean_absolute_difference_as_percent_of_the_mean_size": 177.6, "mean_absolute_difference_in_changes_between_members_as_percent_of_their_mean_size": 192.6}}}, {"quantity": "the reaction energy, in eV", "methods_and_checks": ["A model of a step in thermal atomic layer etching. Materials and reagents are varied systematically, so this pair needn't be a known or workable etch. A star marks what is bound to the surface. Each gas is the one written molecule, though some would condense or form dimers, as those of Al and Ga do strongly. Plane-wave PAW DFT on slabs in the DFT code, with no zero-point terms. A learned potential proposed the structures, r²SCAN+rVV10 converged them, and any other method is a single point on those. This sort missed our check against the temperatures at which chlorosilanes begin to exchange Cl for F on fluoride powders, which tests only an order. Over 14 cases, the path's highest point over the free reagent in r²SCAN+rVV10 put 16 of 22 like pairs (73%) in the measured order, where the mark was 75% and chance gives 50%. No other reagent or sort of surface was tested. Si(CH₃)₄, which doesn't react, lay above SiCl₄ on 5 of the 5 fluorides that have both values, where the mark was 5 of 6. No single step's measured barrier was found. RPBE has no dispersion term, so can put a state that dispersion binds, as it does a large adsorbed molecule, far too high. The methods' agreement is therefore also counted without it. A search with twice the effort and another seed led DFT to a highest saddle or a product over 0.1 eV lower in 8 of 28 repeated cases (by up to 1.19 eV), and to another sort of outcome in 3. On bare oxides alone, it found a lower one in 4 of 7. "], "members": [{"member": "Br", "note": "F* + BBr₃ → Br* + BFBr₂. It's on the prepared surface, which can rebuild to a lower form. The surface after is in the lowest form that was found with the ligand on that atom, and not the path's own. Its own record lists a doubt.", "r²SCAN+rVV10": -0.22, "rev-vdW-DF2": -0.17, "RPBE": 0.03, "HSE06-D3(BJ)": -0.33, "ωB97M-V": -0.29}, {"member": "CH₃", "note": "F* + B(CH₃)₃ → CH₃* + BF(CH₃)₂. It's on the prepared surface, which can rebuild to a lower form. Its own record lists a doubt.", "r²SCAN+rVV10": 0.76, "HSE06-D3(BJ)": 0.66, "rev-vdW-DF2": 0.75, "RPBE": 0.88, "ωB97M-V": 0.69}, {"member": "Cl", "note": "F* + BCl₃ → Cl* + BFCl₂. It's on the prepared surface, which can rebuild to a lower form. The surface after is in the lowest form that was found with the ligand on that atom, and not the path's own. Its own record lists a doubt.", "r²SCAN+rVV10": -0.18, "rev-vdW-DF2": -0.14, "RPBE": 0.02, "HSE06-D3(BJ)": -0.26, "ωB97M-V": -0.23}, {"member": "OCH₃", "note": "F* + B(OCH₃)₃ → OCH₃* + BF(OCH₃)₂. It's on the prepared surface, which can rebuild to a lower form. The surface after is in the lowest form that was found with the ligand on that atom, and not the path's own. Its own record lists a doubt.", "r²SCAN+rVV10": -0.35, "rev-vdW-DF2": -0.34, "RPBE": -0.02, "HSE06-D3(BJ)": -0.42, "ωB97M-V": -0.37}], "agreement": {"margin": 0.03, "all methods but RPBE": {"on_each_member's_sign": {"agree": 4, "disagree": 0}, "on_each_pair's_order": {"agree": 5, "disagree": 0, "too_close_to_tell": 1}}, "all methods": {"on_each_member's_sign": {"agree": 1, "disagree": 0, "too_close_to_tell": 3}, "on_each_pair's_order": {"agree": 5, "disagree": 0, "too_close_to_tell": 1}}, "rev-vdW-DF2 against r²SCAN+rVV10": {"on_each_member's_sign": {"agree": 4, "disagree": 0}, "on_each_pair's_order": {"agree": 5, "disagree": 0, "too_close_to_tell": 1}, "mean_difference": 0.0225, "mean_absolute_difference_as_percent_of_the_mean_size": 7.3, "mean_absolute_difference_in_changes_between_members_as_percent_of_their_mean_size": 6.2}, "HSE06-D3(BJ) against r²SCAN+rVV10": {"on_each_member's_sign": {"agree": 4, "disagree": 0}, "on_each_pair's_order": {"agree": 6, "disagree": 0}, "mean_difference": -0.09, "mean_absolute_difference_as_percent_of_the_mean_size": 23.8, "mean_absolute_difference_in_changes_between_members_as_percent_of_their_mean_size": 4.2}, "ωB97M-V against r²SCAN+rVV10": {"on_each_member's_sign": {"agree": 4, "disagree": 0}, "on_each_pair's_order": {"agree": 6, "disagree": 0}, "mean_difference": -0.0525, "mean_absolute_difference_as_percent_of_the_mean_size": 13.9, "mean_absolute_difference_in_changes_between_members_as_percent_of_their_mean_size": 5.0}, "RPBE against r²SCAN+rVV10": {"on_each_member's_sign": {"agree": 1, "disagree": 0, "too_close_to_tell": 3}, "on_each_pair's_order": {"agree": 5, "disagree": 0, "too_close_to_tell": 1}, "mean_difference": 0.225, "mean_absolute_difference_as_percent_of_the_mean_size": 59.6, "mean_absolute_difference_in_changes_between_members_as_percent_of_their_mean_size": 20.2}}}]}